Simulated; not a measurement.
{"formula": "Pd3S4", "space_group": "Fd-3m", "property": "Bader charges", "method": {"name": "r²SCAN, with Bader's analysis of the density", "program": "our DFT code", "known_error": "In our tests on over 100 crystals, our DFT code's and VASP's mean charges of an element differed by 0.01 e in the median, and by about 0.3 e at most, in perchlorates, where our DFT code's match a calculation with all the electrons."}, "notes": ["Sites are numbered by element in the order of the structure's list, and are given only where an element's atoms differ by 0.05 e or more.", "A Bader charge is not an oxidation state: in a salt it's usually smaller, and in an alloy it also counts how the atoms share the space.", "Our own script averages the atoms' charges, and gives any maximum of the density on a bond between two like atoms of a non-metal or metalloid to those atoms.", "Electrons between the atoms, as in an electride, count as an atom's unless the density has a maximum there."], "values": {"mean_charges_e": {"Pd": 0.48, "S": -0.36}, "charges_of_unlike_sites_e": {"Pd1": 0.32, "Pd2": 0.56}, "mean_basin_volumes_Å3": {"Pd": 16.2, "S": 19.5}}, "structure": {"origin_choice": 2, "cell": {"a": 10.041}, "sites": [["Pd", "8a", 0.125, 0.125, 0.125], ["Pd", "16d", 0.5, 0.5, 0.5], ["S", "32e", 0.2601, 0.2601, 0.2601]], "relaxed_in": "r²SCAN", "starting_structure": "a calculated one from the Alexandria database"}, "ground_state": {"method": "r²SCAN", "program": "our DFT code", "energy_above_hull_meV_per_atom": 89, "magnetic_order": "none"}, "run_times": {"this_property": ["Our DFT code, r²SCAN single point with Bader charges (14 atoms, 7×7×7 k-mesh): 17 s on 4 vCPUs (AMD EPYC)."]}}